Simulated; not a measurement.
{"formula": "Ba3P6O6N8", "space_group": "P-3", "property": "point defect", "of": {"defect": "O vacancy"}, "method": {"name": "HSE06 supercell at one k-point, with the atoms held where r²SCAN left them after a search in PBEsol, and corrected for its size", "program": "VASP 6.6.1, with our DFT code for the band gap and the permittivities, and pydefect 0.10.1 for the correction", "known_error": "Seven anion vacancies' levels were 0.5 eV from measured ones on average."}, "notes": ["Charges from +2 to −4 were calculated, in a supercell of 69 atoms whose images lie 9.8 Å apart. There, at one mean-value k-point, away from Γ, VASP relaxed 14 defect structures with PBEsol, and then, with r²SCAN, the best at each charge that the defect held. A relaxation stops, often at its first step in the second functional, once it is predicted to gain under 4 meV more in the first or 8 meV in the second, and that gain is counted. One that runs out of steps may have up to 50 meV left. The size correction (after Kumagai and Oba) uses a static permittivity of 9.9 to 11.0 by axis.", "A charge more negative than −2 would be unusual for this defect, and isn't counted.", "Only the nearest neighbours are listed, so longer bonds may be left out.", "The remaining notes are on the crystal's structure and ground state.", "The gap in r²SCAN is typically 20 to 30% too narrow, by our tests."], "caution": "Some of these results are doubtful; see the notes after them.", "structure": {"cell": {"a": 7.419, "c": 6.333}, "sites": [["Ba", "1a", 0, 0, 0], ["Ba", "2d", "1/3", "2/3", 0.1146], ["P", "6g", 0.1763, 0.4002, 0.6027], ["O", "6g", 0.0772, 0.3679, 0.8211], ["N", "2d", "1/3", "2/3", 0.5724], ["N", "6g", 0.0229, 0.3283, 0.4019]], "relaxed_in": "r²SCAN", "starting_structure": "a measured one from the Crystallography Open Database"}, "values": {"host_band_gap_eV": 6.03, "stable_charges": null, "transition_levels": [{"charges": "+2/+1", "above_valence_band_eV": 0.59, "below_conduction_band_eV": 5.44}, {"charges": "+1/0", "above_valence_band_eV": 1.02, "below_conduction_band_eV": 5.0}, {"charges": "0/-2", "above_valence_band_eV": null, "below_conduction_band_eV": null}]}, "ground_state": {"method": "r²SCAN", "program": "our DFT code", "energy_above_hull_meV_per_atom": 0, "magnetic_order": "none"}, "notes_on_the_results": {"notes": ["VASP then ran HSE06 on seven of the defect's structures and on the perfect cell, with the atoms held. Those are the states that were stable in r²SCAN or might become so, and the hybrid hasn't tested any other charge. The valence-band top is the perfect cell's highest level, moved by r²SCAN's step from its k-point to the true top, and the gap of 6.0 eV is HSE06's by our DFT code.", "The study in r²SCAN has these doubts. At a charge of −2, but for the move of the conduction-band bottom to HSE06's, electrons are bound hardly more deeply than in the perfect crystal, if at all, and may lie on the host. So that charge isn't counted. At a charge of −4, but for the move of the conduction-band bottom to HSE06's, electrons are bound hardly more deeply than in the perfect crystal, if at all, and may lie on the host. So that charge isn't counted. With the Fermi level at the conduction-band bottom, N on O's site and a distant vacancy of N together cost 1.7 eV less, so there this vacancy may turn into such a pair. At a charge of +2, the P that has lost its O may regain a fourth bond by sharing an anion from nearby. Two thirds of such vacancies relaxed to that form in our runs, but no starting structure had it, and this one may have missed it. Of eight that missed it and were repeated in a larger supercell, two reached it there, in zircon-type YVO₄ and ScVO₄, and their energies fell by 1.7 and 1.0 eV. So here the energy at +2 may be too high, and a level too low or missing. Whether a charge more negative than 0 is stable isn't known, since that turns on an energy that this method can't give. The hybrid ran only on its structures, so a level beside a charge of −2 and −4 isn't settled here either.", "As the Fermi level rises through the gap, the defect's charge seems to go from +2 to +1, then 0, then −2, then −4. (+2/+1) lies 0.59 eV above the valence-band top and 5.44 eV below the conduction-band bottom. (+1/0) lies 1.02 eV above the valence-band top and 5.00 eV below the conduction-band bottom. (0/−2) isn't settled, and came out 4.36 eV above the valence-band top and 1.67 eV below the conduction-band bottom. It takes more than one electron at once, but there the charge −1 lies 0.10 eV higher, so near that a negative U isn't shown. (−2/−4) isn't settled, and came out 5.53 eV above the valence-band top and 0.50 eV below the conduction-band bottom. It takes more than one electron at once (negative U), and there the charge −3 lies 0.43 eV higher.", "Counting from the valence-band top, the study from r²SCAN's energies, in the same gap, has (+2/+1) at 0.54 eV; (+1/0) at 1.12 eV; (0/−2) at 4.32 eV; (−2/−4) at 5.51 eV. Not all of that study's levels are settled.", "At a charge of +2, its nearest P (at first 1.53 Å away) moves about 0.45 Å outwards. At a charge of +1, with one unpaired electron and 87% of the atoms' spin on one P and three N, its nearest P (at first 1.53 Å away) moves about 0.1 Å outwards. At a charge of 0, its nearest P (at first 1.53 Å away) moves about 0.1 Å inwards. At a charge of −2, one P atom nearby moves 1.1 Å, and then has 2 N at 1.70 to 1.77 Å. At a charge of −4, one P atom nearby moves 1.3 Å, and then has 1 N at 1.71 Å.", "At a charge of −4 the defect has more electrons than its kind usually holds. The extra electrons may be trapped on the host's atoms beside it, and no run shows whether they would be lower if trapped far away.", "HSE06 often makes so wide a gap too narrow, by a few tenths of an eV or, in the widest, by over 2 eV, so levels may lie further from one edge or both than is given, and one just inside the true gap may be missed."]}, "run_times": {"this_property": ["Our DFT code, r²SCAN single point (23 atoms, 36 k-points): 11 s on 4 vCPUs (AMD EPYC).", "Our DFT code, HSE06 single point with band energies (23 atoms, 18 k-points, bands at 2 k-points): 61 s on 16 vCPUs (AMD EPYC).", "Our DFT code, r²SCAN single point with band energies (23 atoms, 80 k-points, bands at 4 k-points): 15 s on 4 vCPUs (AMD EPYC).", "Our DFT code, r²SCAN DFPT Γ-point phonons, permittivity and Born charges with their ground state (23 atoms, 36 k-points, further k-points of its own for the field's response): 33 s on 16 vCPUs (AMD EPYC).", "pydefect, finite-size charge corrections, 24 runs: 2 to 3 s each on 4 vCPUs, summing to 57 s.", "Its runs, timed or not, include those on the perfect crystal, and the semilocal search for the defect's structures."]}}